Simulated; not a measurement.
{"formula": "K2Zn3SnAs4", "space_group": "Cm", "property": "electric field gradients and quadrupole couplings", "method": {"name": "r²SCAN+rVV10", "program": "dft", "known_error": "In our tests on 74 crystals, 83 quadrupole couplings of various elements lay typically 10% from the measured ones, and within 25% four times in five, though small ones can be far off."}, "notes": ["The gradients are for atoms at rest. Vzz is the tensor's principal value of largest size. A coupling is the size of eQVzz/h, for the isotope's tabulated quadrupole moment Q (Stone, IAEA, INDC(NDS)-0833, 2021). A site's number counts its element's sites in the structure's order.", "Spin–orbit coupling is left out, which can move the gradients at and beside Sn. In our tests it moved some heavy elements' by next to nothing, and Bi's in Bi₂Se₃ by over half."], "caution": "The crystal's structure or ground state is in some doubt; see the notes after the results.", "values": {"sites": {"K1": {"Vzz_1e21_V_per_m2": -1.5, "asymmetry": 0.22, "isotope": "39K", "quadrupole_coupling_size_MHz": 2.18, "highest_NQR_line_MHz": 1.1}, "K2": {"Vzz_1e21_V_per_m2": -1.46, "asymmetry": 0.58, "isotope": "39K", "quadrupole_coupling_size_MHz": 2.13, "highest_NQR_line_MHz": 1.12}, "Zn1": {"Vzz_1e21_V_per_m2": 10.9, "asymmetry": 0.34, "isotope": "67Zn", "quadrupole_coupling_size_MHz": 32.2, "highest_NQR_line_MHz": 9.45}, "Zn2": {"Vzz_1e21_V_per_m2": 2.59, "asymmetry": 0.09, "isotope": "67Zn", "quadrupole_coupling_size_MHz": 7.63, "highest_NQR_line_MHz": 2.29}, "Zn3": {"Vzz_1e21_V_per_m2": 5.84, "asymmetry": 0.76, "isotope": "67Zn", "quadrupole_coupling_size_MHz": 17.2, "highest_NQR_line_MHz": 4.74}, "Sn": {"Vzz_1e21_V_per_m2": -4.33, "asymmetry": 0.36}, "As1": {"Vzz_1e21_V_per_m2": 1.57, "asymmetry": 0.13, "Vzz_axis": "at 62° to its shortest bond (to Zn)", "isotope": "75As", "quadrupole_coupling_size_MHz": 11.8, "highest_NQR_line_MHz": 5.91}, "As2": {"Vzz_1e21_V_per_m2": -17.6, "asymmetry": 0.54, "Vzz_axis": "at 42° to its shortest bond (to Zn)", "isotope": "75As", "quadrupole_coupling_size_MHz": 132, "highest_NQR_line_MHz": 69.1}, "As3": {"Vzz_1e21_V_per_m2": 9.76, "asymmetry": 0.2, "Vzz_axis": "towards a neighbouring Sn", "isotope": "75As", "quadrupole_coupling_size_MHz": 73.4, "highest_NQR_line_MHz": 36.9}, "As4": {"Vzz_1e21_V_per_m2": 17.2, "asymmetry": 0.04, "Vzz_axis": "towards a neighbouring Sn", "isotope": "75As", "quadrupole_coupling_size_MHz": 130, "highest_NQR_line_MHz": 64.8}}}, "structure": {"cell": {"a": 17.814, "b": 4.176, "c": 7.214, "beta": 113.69}, "sites": [["K", "2a", 0, 0, 0], ["K", "2a", 0.4902, 0, 0.4992], ["Zn", "2a", 0.1602, 0, 0.8213], ["Zn", "2a", 0.2863, 0, 0.6119], ["Zn", "2a", 0.6717, 0, 0.3608], ["Sn", "2a", 0.8028, 0, 0.1447], ["As", "2a", 0.1294, 0, 0.4664], ["As", "2a", 0.3548, 0, 1.0013], ["As", "2a", 0.642, 0, 0.9846], ["As", "2a", 0.8477, 0, 0.5367]], "relaxed_in": "r²SCAN+rVV10", "starting_structure": "a calculated one, made by putting other elements into a structure from the Materials Project or the Crystallography Open Database and relaxing it with the learned potential PET-OMat"}, "ground_state": {"method": "r²SCAN+rVV10", "program": "dft", "energy_above_hull_meV_per_atom": 3, "magnetic_order": "none"}, "notes_on_the_results": {"notes": ["By Löwdin's projections, As2's p orbital along the axis of Vzz holds 1.65 electrons, and the two across it 1.22 each on average; As3's p orbital along the axis of Vzz holds 1.28 electrons, and the two across it 1.57 each on average; As4's p orbital along the axis of Vzz holds 1.17 electrons, and the two across it 1.59 each on average. These counts move charge from anions to cations, so they compare only between sites with like neighbours, and to about 0.03 electron. In our tests such counts followed large changes of a gradient, but not always those of about 10%.", "At K1, K2, Zn1, Zn2, Zn3 and Sn, a coarser mesh of k-points may change the gradient by up to a quarter, or by 0.04 × 10²¹ V/m² where it is small.", "The remaining notes are on the crystal's structure and ground state.", "The ground state's bands, in r²SCAN+rVV10, touch or overlap only slightly, and that functional can close a real gap."]}, "run_times": {"this_property": ["r²SCAN+rVV10 single point with electric field gradients, 2 runs (10 atoms): 43 s (1,728 k-points) and 58 s (800 k-points) on 16 vCPUs.", "r²SCAN+rVV10 single point (10 atoms, 405 k-points): 20 s on 16 vCPUs (AMD EPYC).", "Together these used 32 vCPU-minutes."]}}